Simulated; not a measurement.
{"step": "cyclo[C(CC)CCHCCHCH]* → cyclo[C(CC)CCCCHCH]* + H*", "face": "Ru(10-11)", "about": "Part of a network of reactions for the thermal atomic layer deposition of Ru on itself. The slab was cut from the crystal at rev-vdW-DF2's lattice (a = 2.711, c = 4.276 Å), and is 6.5 Å thick, with its lowest 50% of atoms held. In rev-vdW-DF2 its surface energy is 10% above that of the lowest face that was tried, (0001). In rev-vdW-DF2's tests of this slab with Cl, CO and an adatom, a finer k-mesh than the energies' moved an energy of adsorption by up to 0.02 eV (1.0%), a wider cell (where the site was the same) by 0.008 eV (0.4%), and more held layers by 0.09 eV (4.8%), where the percentages are of those energies' mean size.", "method": "Plane-wave PAW DFT in our DFT code. rev-vdW-DF2 made the structures and vibrations, from starts that learned potentials proposed, and r²SCAN+rVV10, optB88-vdW and RPBE are single points on those structures. optB88-vdW is close kin to rev-vdW-DF2, so their agreement shows little, and RPBE has no dispersion, so it binds large fragments too weakly. A star marks what is adsorbed. Each fragment is alone in its cell on a clean face, where a film that grows is crowded and rough. Energies are electronic, with no zero-point energy unless they say so. The slab is Ru56, with its lowest 28 atoms held, in a cell of 0.93 nm² by 22.5 Å, with a dipole correction. Its k-mesh is 2×2 shifted for structures and 3×3 for energies, which are extrapolated from a Gaussian smearing of 0.2 eV. Each energy had a search for lower electronic states. rev-vdW-DF2's also tested for a magnet, and the other methods have spin only where it found one. Wavenumbers are with the slab held still, so by the reduced mass the stretch of a bond to one of its atoms is too low, by up to about half where that atom is much the lighter. Reactants and products are each at their lowest found, and apart, from runs that aren't among those timed here. Atoms count as bonded within 1.22 times the sum of their covalent radii plus 0.1 Å, and hollows of different stacking aren't told apart.", "search": "The learned potential PET-MAD began 18 scans and 40 guesses with the bonds half made, and refined the lowest, which it also tried at 24 other places. Another learned potential climbed from 32 copies of the lowest tops. DFT tried 2 of the lowest paths, and a lower one may exist. Moves between sites and conformers are taken to be faster than the step. One calculator jumped between all these structures, which is the likely cause of any warning on its trajectory's energy.", "known_errors": ["Against 15 barriers of small molecules on Ru, Rh, Ir and NiAl, derived from measurements (three are those of functionals that match molecular beams, one of them RPBE), the mean absolute error was 0.41 eV (46% of the mean size) in rev-vdW-DF2, 0.50 (55%) in r²SCAN+rVV10, 0.35 (39%) in optB88-vdW and 0.16 (18%) in RPBE. On average rev-vdW-DF2 put the 7 from the gas 0.56 eV (77%) too low, the 5 splittings on the surface 0.29 eV (31%) too low and the 3 recombinations 0.28 eV (22%) too high. In rev-vdW-DF2, 29 differences between them of over 0.2 eV (0.87 on average) were 58% off, and 86% had the right sign. So rev-vdW-DF2 missed our pass mark (0.2 eV and 25%, with differences under 50% off and 85% right in sign). RPBE met it. Trends between faces are barely tested. No measured case had a halogen, a precursor or a large ligand, or was on Mo or a silicide.", "A random 162 steps were searched again on PET-MAD alone, about three times as hard and from another seed. In rev-vdW-DF2 its top was over 0.1 eV lower (about 14% of a typical barrier) in 24, and that much higher in 11. Only 10 of the lower ones were converged saddles that lead to the products, and those were at most 0.5 eV lower.", "As a test of the program alone, VASP made r²SCAN+rVV10 single points on the same structures for 1099 steps of smaller fragments without spin. Its barriers differed from our DFT code's by a mean 0.004 eV (0.6% of their mean size), and by at most 0.03."], "outcome": "The top is a saddle that was converged on DFT's forces, with a negative curvature along its mode. DFT relaxations from its two sides gave the structures before and after it. Those could stop at 0.05 eV/Å, so either may be a shelf and no true minimum.", "top_above_the_reactants_eV": {"rev-vdW-DF2": 1.0, "r²SCAN+rVV10": 1.05, "optB88-vdW": 1.07, "RPBE": 1.06, "range": "0.07 eV, 7% of their mean size (0.07 eV without RPBE)"}, "reaction_energy_eV": {"rev-vdW-DF2": 0.29, "r²SCAN+rVV10": 0.23, "optB88-vdW": 0.34, "RPBE": 0.33, "range": "0.11 eV, 37% of their mean size (0.11 eV without RPBE)", "signs": "agree"}, "rates": {"about": "By transition-state theory, at kT/h over the highest in free energy of the top and the two sides, with no tunnelling, diffusion or count of equivalent paths. Where two fragments meet, a constant is per site, and is to be multiplied by both coverages. The adsorbate's atoms vibrate harmonically on a rigid slab, with imaginary modes and those under 50 cm⁻¹ raised to that, which understates the entropy of what is loosely bound.", "°C": [200, 300, 400], "forward": {"rev-vdW-DF2_zero_point_change_to_the_top_eV": -0.18, "rev-vdW-DF2_prefactor_over_the_top_at_300_°C_per_s": "1.1e+13", "log10_rate_constant_per_s": {"rev-vdW-DF2": [4.2, 5.8, 7.0], "r²SCAN+rVV10": [3.7, 5.4, 6.6], "optB88-vdW": [3.5, 5.2, 6.4], "RPBE": [3.6, 5.3, 6.5], "range": [0.7, 0.6, 0.6], "range_without_RPBE": [0.7, 0.6, 0.6]}}, "backward": {"rev-vdW-DF2_zero_point_change_to_the_top_eV": -0.06, "rev-vdW-DF2_prefactor_over_the_top_at_300_°C_per_s": "7.1e+12", "log10_rate_constant_per_s": {"rev-vdW-DF2": [5.8, 7.1, 8.0], "r²SCAN+rVV10": [4.7, 6.2, 7.2], "optB88-vdW": [5.6, 6.9, 7.8], "RPBE": [5.6, 6.9, 7.8], "range": [1.1, 0.9, 0.8], "range_without_RPBE": [1.1, 0.9, 0.8]}}}, "in_rev-vdW-DF2": {"apart": {"cyclo[C(CC)CCHCCHCH]*": "C to 4 Ru; C to 2 Ru (×3); C to 1 Ru (×3)", "cyclo[C(CC)CCCCHCH]*": "C to 3 Ru; C to 2 Ru (×4); C to 1 Ru (×3)", "H*": "H to 3 Ru"}, "along_the_path": {"before": {"eV_against_the_top_on_the_structures_mesh": -0.96, "parting_C5–H6_Å": 1.1, "bonded": "C to 4 Ru; C to 2 Ru (×3); C to 1 Ru (×3)"}, "top": {"eV_against_the_top_on_the_structures_mesh": 0.0, "parting_C5–H6_Å": 1.63, "bonded": "C to 4 Ru; C to 2 Ru (×4); C to 1 Ru (×3); H to 1 Ru"}, "after": {"eV_against_the_top_on_the_structures_mesh": -0.36, "parting_C5–H6_Å": 2.8, "bonded": "C to 4 Ru; C to 2 Ru (×4); C to 1 Ru (×3); H to 2 Ru"}}, "at_the_top": {"bonds_to_the_slab_Å": {"C1–Ru(s)": [2.14, 2.15, 2.22, 2.27], "C2–Ru(s)": [2.03, 2.14], "C3–Ru(s)": [2.32], "C4–Ru(s)": [2.09, 2.13], "C5–Ru(s)": [2.06, 2.34], "H6–Ru(s)": [1.76], "C7–Ru(s)": [2.0, 2.48], "C8–Ru(s)": [2.26], "C10–Ru(s)": [2.47]}, "own_bonds_Å": {"C1–C2": 1.4, "C2–C3": 1.45, "C3–C4": 1.51, "C4–C5": 1.48, "C5–C7": 1.43, "C7–C8": 1.46, "C3–C10": 1.47, "C8–C10": 1.42}, "bader_charge_e": -1.62, "bader_charges_e": {"C1": -0.46, "C2": -0.31, "C3": -0.02, "C4": -0.26, "C5": -0.25, "C7": -0.22, "C8": -0.1, "C10": -0.09}, "work_function_eV": {"clean": 5.2, "with_it": 4.81}, "d_band_centre_of_the_bonded_atoms_when_clean_eV": -1.38, "largest_move_of_a_slab_atom_Å": 0.19, "wavenumbers_cm-1": "1005i 165 216 240 277 338 374 403 418 469 482 522 542 566 608 614 655 701 732 832 892 914 989 1048 1072 1156 1216 1318 1339 1364 1455 3071 3084", "structure_Å": "C1 0.00 0.00 0.99; C2 -0.06 1.32 1.47; C3 0.76 2.49 1.72; C4 0.18 3.85 1.42; C5 1.13 4.98 1.43; H6 0.19 6.30 1.25; C7 2.53 4.73 1.60; C8 3.01 3.49 2.19; H9 3.96 3.47 2.73; C10 2.15 2.36 2.18; H11 2.44 1.44 2.70; Ru(s) 1.21 -1.31 -0.20; Ru(s) 1.17 1.39 -0.29; Ru(s) -1.41 -1.35 0.09; Ru(s) -1.54 1.39 0.08; Ru(s) 1.24 4.07 -0.42; Ru(s) -1.44 4.08 0.12; Ru(s) 1.22 6.73 -0.11; Ru(s) 3.56 5.48 0.07; Ru(s) 3.50 2.68 0.13"}}, "run_times": ["a search for a fragment's poses with the learned potential PET-MAD (67 atoms): 602 s on 16 vCPUs (Intel Xeon).", "a search for a step's saddles with the learned potential PET-MAD (67 atoms): 260 s on 16 vCPUs (AMD EPYC).", "rev-vdW-DF2 search for a saddle and its ends in our DFT code, with the learned potential PET-MAD choosing the steps (67 atoms): 1,174 s on 16 vCPUs (Intel Xeon).", "rev-vdW-DF2 relaxation of a slab in our DFT code (56 atoms): 27 s on 16 vCPUs (AMD EPYC).", "rev-vdW-DF2 single point on a slab in our DFT code, with a search for lower electronic states, 3 runs (56 to 67 atoms): 19 to 340 s each on 16 vCPUs (AMD EPYC, Intel Xeon).", "r²SCAN+rVV10 single point on a slab in our DFT code, with a search for lower electronic states, 2 runs (56 to 67 atoms): 134 to 236 s each on 16 vCPUs (AMD EPYC).", "optB88-vdW single point on a slab in our DFT code, with a search for lower electronic states, 2 runs (56 to 67 atoms): 45 to 58 s each on 16 vCPUs (AMD EPYC, Intel Xeon).", "RPBE single point on a slab in our DFT code, with a search for lower electronic states, 2 runs (56 to 67 atoms): 65 to 125 s each on 16 vCPUs (Intel Xeon).", "searches for saddles and their ends with a learned potential, and not DFT (67 atoms): 21 s on one shared H100.", "rev-vdW-DF2 force constants of an adsorbate by finite differences in our DFT code, 2 runs (67 atoms): 514 to 530 s each on 16 vCPUs (Intel Xeon)."]}